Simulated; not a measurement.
{"material": "amorphous Sn₆₆Ga₂₃Zr₁₁ oxide", "family": "amorphous oxide semiconductors", "design": {"base": "Sn", "second": "Ga", "second_percent": 23, "third": "Zr", "third_percent": 11, "fourth": null, "fourth_percent": 0}, "nominal_atomic_percent": {"Ga": 7.97, "O": 65.34, "Sn": 22.88, "Zr": 3.81}, "method": "The learned potential PET-MAD-S 1.6 cooled 6 melts of about 100 atoms (starting temperature 3000 to 3700 K) at 67 to 82 K/ps, with its pressure corrected to DFT's, to 45% of their starting temperature, and then to 300 K in a few ps. r²SCAN+rVV10 then relaxed each glass's atoms and volume at 0 K. Springs kept the hot anions from pairing. So fast a quench leaves more disorder than a real glass has, and the composition may really crystallise or unmix. VASP then calculated the cells in r²SCAN+rVV10 at one k-point, without spin. A cell counts as relaxed if no force is over 0.15 eV/Å. A learned potential proposes how the ions follow a strain or a field, and directions in which it slides are pinned. That can leave one cell's modulus a fifth too high. The moduli are Voigt's averages, an upper bound. Neighbours are counted within 1.32 times the cation's usual distance to its three nearest anions, and their means are over the cations. The mean bond length averages each kind of bond's median. The formation energy is from the elements' crystals and molecules, whose runs had their own cutoff and k-meshes, with no correction. The electrons' responses are plain r²SCAN's. ε∞ is from our DFT code, by perturbation theory on a 3×3×3 mesh, with the cells as VASP had relaxed them. The ions' part of κ is VASP's, with Born charges from a finite field at one k-point. The spectrum is VASP's, of independent electrons on a 3×3×3 mesh, with the empty bands raised by HSE06's shift. Tauc's line is fitted where α is 30,000 to 200,000 per cm, and no gap is given where it ends well below the cells' lowest transitions. The index is at 633 nm, from our DFT code's ε∞, with that spectrum's dispersion.", "check_against_measurements": {"summary": "Against measurements on dense films and bulk glasses of oxides and oxynitrides, this method's mean error, and its root-mean-square error in a change, were: density 1% low and 5% (45 cases); Young's modulus 18% low and 21% (29 cases); index 1% high and 3% (34 cases); dielectric constant κ 3% low and 37% (76 cases); Tauc gap 13% low and 23% (31 cases, and 1 with no value). Over amorphous materials of all sorts, they were 1% high and 2% for 50 bond lengths, and 1% high and 13% for 53 coordination numbers. No formation energy or thermal conductivity was compared. Those cases had ε∞ from VASP's finite field at one k-point, so the index and κ with our DFT code's ε∞ haven't been compared with measurements.", "properties": {"density": {"bar": "met", "least_change_taken_as_resolved": "12%"}, "Young's modulus": {"bar": "missed, with an error in a change of 21% (23% among films), against a bar of 11% and 64% for predicting no change", "least_change_taken_as_resolved": "26%"}, "refractive index": {"bar": "missed, with an error in a change of 4.1% among films, against a bar of 3.5% and 19% for predicting no change", "least_change_taken_as_resolved": "7%"}, "dielectric constant κ": {"bar": "missed, with an error in a change of 37% (45% among films), against a bar of 15% and 90% for predicting no change", "least_change_taken_as_resolved": "57%"}, "mean bond length": {"bar": "missed, with an error in a change of 2.7% among films, against a bar of 2% and 22% for predicting no change", "least_change_taken_as_resolved": "4%"}, "mean coordination number": {"bar": "missed, with an error in a change of 13% (15% among films), against a bar of 10% and 69% for predicting no change", "least_change_taken_as_resolved": "17%"}}}, "density_g_per_cm3": {"mean": 6.212, "standard_error": 0.016, "cells": 6}, "youngs_modulus_gpa": {"mean": 134.382, "standard_error": 5.258, "cells": 6}, "refractive_index": {"mean": 2.09, "standard_error": 0.003, "cells": 4}, "static_dielectric_constant": {"mean": 14.257, "standard_error": 0.246, "cells": 4}, "mean_coordination": {"mean": 5.703, "standard_error": 0.029, "cells": 6}, "mean_bond_length_angstrom": {"mean": 2.046, "standard_error": 0.003, "cells": 6}, "formation_energy_ev_per_atom": {"mean": -2.007, "standard_error": 0.01, "cells": 6}, "reuss_lower_bound_on_youngs_modulus_gpa": 119.923, "neighbours": {"Ga": {"O": {"number": 4.833, "median_distance_angstrom": 1.91}}, "O": {"Ga": {"number": 0.589, "median_distance_angstrom": 1.91}, "Sn": {"number": 2.051, "median_distance_angstrom": 2.067}, "Zr": {"number": 0.386, "median_distance_angstrom": 2.144}}, "Sn": {"O": {"number": 5.855, "median_distance_angstrom": 2.067}}, "Zr": {"O": {"number": 6.609, "median_distance_angstrom": 2.144}}}, "notes_on_the_results": {"remarks": ["HSE06's highest filled and lowest empty levels at Γ, which may be a defect's, lie 2.71, 2.71, 2.92, 2.76 eV apart in the cells. It puts the six levels on each side of the gap 1.14 eV further apart, on average, than r²SCAN does.", "No Tauc gap is given, since the fitted line ends below the cells' lowest transitions.", "The cells' own indices are 2.091, 2.099, 2.084, 2.085, and those cells' mean density is 6.203 g/cm³."]}, "run_times": ["r²SCAN response to a field in our DFT code, 4 runs (101 atoms): 28 to 33 s each on one H100."]}